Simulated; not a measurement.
{"formula": "BaAlSn", "space_group": "P-6m2", "property": "Bader charges", "method": {"name": "r²SCAN, with Bader's analysis of the density", "program": "our DFT code", "known_error": "In our tests on over 100 crystals, our DFT code's and VASP's mean charges of an element differed by 0.01 e in the median, and by about 0.3 e at most, in perchlorates, where our DFT code's match a calculation with all the electrons."}, "notes": ["A Bader charge is not an oxidation state: in a salt it's usually smaller, and in an alloy it also counts how the atoms share the space.", "Our own script averages the atoms' charges, and gives any maximum of the density on a bond between two like atoms of a non-metal or metalloid to those atoms.", "Electrons between the atoms, as in an electride, count as an atom's unless the density has a maximum there.", "The values leave out spin–orbit coupling."], "structure": {"cell": {"a": 4.646, "c": 5.225}, "sites": [["Ba", "1a", 0, 0, 0], ["Al", "1d", "1/3", "2/3", 0.5], ["Sn", "1f", "2/3", "1/3", 0.5]], "relaxed_in": "r²SCAN", "starting_structure": "a calculated one from the Materials Project"}, "values": {"mean_charges_e": {"Ba": 1.21, "Al": 0.7, "Sn": -1.91}, "mean_basin_volumes_Å3": {"Ba": 30.7, "Al": 21.3, "Sn": 45.7}}, "ground_state": {"method": "r²SCAN", "program": "our DFT code", "energy_above_hull_meV_per_atom": 15, "magnetic_order": "none"}, "notes_on_the_results": {"notes": ["The remaining notes are on the crystal's structure and ground state.", "Another structure of this formula, one from Alexandria in space group P6_3/mmc, lies 5 meV per atom below the crystal."]}, "run_times": {"this_property": ["Our DFT code, r²SCAN single point with Bader charges (3 atoms, 2,548 k-points): 14 s on 4 vCPUs (AMD EPYC)."]}}